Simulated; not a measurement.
{"what": "The least recoil energy that knocks Ga(OH) off a surface, as in sputtering and in the ion step of plasma atomic layer etching", "surface": "a rearranged form of amorphous InGaZnO₄ with OH", "kick": "It's given to the group Ga(OH), led by its Ga, along the outward normal. All its atoms get the same velocity, whereas a real collision usually hits one. Of a recoil of the Ga alone, only 80% would be the motion of the group as a whole, so its threshold could be quite different.", "series": "Other records change the material, its ending, the modifier, its coverage, the kicked atoms or the angle.", "method": "Born–Oppenheimer molecular dynamics in plane-wave PAW DFT, with r²SCAN in VASP, a cutoff of 400 eV and no dipole correction. It has Γ alone, Gaussian smearing of 0.08 eV, whose free energy it follows, and the PAW files Ga_d, H, In_d, O and Zn.", "search": "The kicked atoms are given one common velocity, and the rest start still, at 0 K. Velocity Verlet moves them on VASP's forces, with no thermostat and a time step that keeps each move under about 0.1 Å. As bonds stretch, the electrons are solved again from spin-polarised starts, and a lower state is taken. A trial near the threshold then goes back to about where that state became the lower. The energy that it still gains is added to the outward motion of the kicked atoms and their ligands. A trial ends once the leading atom has turned back, or has come clear, with whatever it carries, by 2.5 Å more than the covalent radii's sum and at least 4 Å, or by 0.8 Å less once it's over the whole slab and pulled by under 0.2 eV/Å. One that does neither in 1.6 ps or 700 steps, or that nears the slab's next image, counts as not leaving. One that is clear counts as leaving if it has energy to spare. That is its kinetic energy along the normal, less the binding that remains and the numerical drift of the total energy, of which a hot molecule, or one with atoms that weren't kicked, is charged only its rise's share. The binding comes from the slab and the fragment calculated apart, each neutral and as it stands. Kicks are tried until one that takes it off and one that doesn't lie within 6%. That assumes that a stronger kick never does less, which can fail where the atom runs into others or can take them with it. Where that seemed likely, a weaker kick was tried too.", "limits": "This is one site and one direction, and counts only the first flight. What leaves is taken to be neutral, and the electrons stay in their lowest state that was found. Their total spin is free to change, which a real flight may be too quick for, and would then cost more. There are no vibrations, which would spread the threshold, and no spin–orbit coupling, which would lower it for a heavy open-shell atom. It isn't the ion energy at which sputtering begins, since an ion passes on only part of its energy, and that has to be turned outwards.", "check_against_measurements": "Three thresholds in r²SCAN were checked against electron-beam damage. A threshold's largest part is the energy to free an atom, which was checked by 24 elements' cohesive energies, without zero-point or spin–orbit terms. In r²SCAN those are a mean of 0.36 eV (6%) off, and the differences between elements 0.51 eV (25%), of which 94% have the right sign. The three thresholds meet the marks that were set beforehand, and those differences miss theirs, of 20%. Neither check has a surface of this sort, so it's unchecked.", "slab": "Ga₁₂In₁₂Zn₁₂H₁₄O₅₅, over 116 Å². The slab was cut from a glass that the learned potential PET-MAD-S 1.6 quenched from the melt, and that r²SCAN+rVV10 relaxed to zero stress. Its lower part is held, and carries three split water molecules. That potential placed the water, and annealed the slab, and r²SCAN+rVV10 then chose among several forms. This is one patch of 1.2 nm² of one glass, whose sites differ from each other and from other patches'. All that, and any count in its name, describes the surface as it was first made. A further search with nothing added, on learned potentials and then in DFT, found a rearranged form, which is the start here. Its energy against the first, in eV a cell, is -0.44 in r²SCAN+rVV10, -0.20 in RPBE and -0.43 in rev-vdW-DF2. Back bonds broken: 3 Ga–O, 2 In–O and 1 Zn–O. New ones: 2 In–O, 1 Ga–O and 1 Zn–O. A real surface needn't have this form. Its lattice is r²SCAN+rVV10's, from our DFT code. Its free atoms were relaxed in r²SCAN in VASP, to a largest force of 0.02 eV/Å.", "threshold_in_r²SCAN": {"eV": 16.2, "between_eV": [15.74, 16.61], "found": "as the middle of those two kicks, to within 2.7%", "the_Ga_leaves_just_above_it_as": "GaO(OH)"}, "the_kicked_atoms": {"about": "In r²SCAN, before the kick. Bonds are judged by distance, up to 1.25 times the covalent radii's sum, but none is counted between a compound's cations, and only one for an H on a non-metal. Bader's charges scatter by about 0.1 e between like atoms.", "kicked_mass_Da": 86.7, "depth_of_the_Ga_under_the_highest_atom_Å": 2.48, "bonds_to_the_rest_Å": {"Ga–O": [1.85, 1.87, 1.88]}, "bonds_within_the_group_Å": {"Ga–O": [1.83], "O–H": [0.97]}, "Bader_charges_e": {"the_kicked_Ga": 1.9, "the_whole_group": 1.24, "mean_of_the_atoms_that_hold_it": {"O": -1.28}}, "the_slab's_gap_on_these_k_points_eV": 1.93}, "frozen_removal_energy": {"about": "The energy to take the kicked atoms far away with every atom frozen, theirs and the slab's, as single points on the r²SCAN structure. The slab and the free atoms are each neutral, and each the lowest that a few starting spins led to. The other methods start from r²SCAN's electronic states, and only rVV10 has long-range dispersion. Nothing relaxes, so it's more than a desorption energy.", "eV": {"r²SCAN": 8.78, "r²SCAN+rVV10": 9.08, "PBEsol": 8.54, "RPBE": 7.11, "HSE06": 8.88}, "the_methods": "agree that it costs energy", "spread_eV": 1.98, "spread_%_of_r²SCAN's": 22.5, "moments_in_r²SCAN_μB": {"free Ga(OH)": 0, "the slab that is left": 2.0}}, "trials_in_r²SCAN": [{"kick_eV": 12.59, "outcome": "the Ga turned back", "after_fs": 269, "steps_calculated": 181, "highest_rise_of_the_group's_centre_Å": 3.98, "drift_of_the_total_energy_%_of_the_kick": 5.7}, {"kick_eV": 15.74, "outcome": "the Ga turned back", "after_fs": 255, "steps_calculated": 173, "highest_rise_of_the_group's_centre_Å": 4.9, "drift_of_the_total_energy_%_of_the_kick": 3.8}, {"kick_eV": 16.61, "outcome": "GaO(OH) leaves", "after_fs": 241, "steps_calculated": 163, "highest_rise_of_the_group's_centre_Å": 6.38, "binding_that_remains_eV": 0.21, "spare_eV": 0.5, "drift_of_the_total_energy_%_of_the_kick": 3.5}, {"kick_eV": 19.68, "outcome": "GaO(OH) leaves", "after_fs": 133, "steps_calculated": 90, "highest_rise_of_the_group's_centre_Å": 5.81, "kinetic_energy_along_the_normal_eV": 6.34, "binding_that_remains_eV": 0.14, "spare_eV": 5.99, "gained_by_changes_of_spin_state_eV": 0.01, "drift_of_the_total_energy_%_of_the_kick": 1.5}], "the_slowest_flight_that_left": {"about": "In r²SCAN, after the kick of 16.61 eV. The rise, the kinetic energy and the pull are along the normal, for the centre of mass of the kicked atoms with any ligands that hung on them, less any that have broken away. Their moment is that within the PAW spheres, which hold only part of it.", "columns": ["fs", "rise_Å", "kinetic_energy_eV", "the_cell's_potential_energy_eV", "pull_back_eV_per_Å", "moment_μB"], "rows": [[8.73, 0.52, 15.32, 1.25, 4.11, 0.0], [17.73, 1.03, 12.93, 3.32, 5.12, 0.0], [28.23, 1.56, 10.15, 5.37, 5.21, 0.0], [38.73, 2.03, 7.84, 6.56, 4.69, 0.0], [52.23, 2.55, 5.76, 7.7, 2.87, 0.0], [65.73, 3.01, 4.95, 8.44, 1.52, 0.0], [82.23, 3.53, 3.78, 8.76, 2.46, 0.0], [100.23, 4.01, 2.92, 9.65, 0.68, 0.0], [121.23, 4.53, 2.52, 9.34, 1.95, 0.0], [143.43, 5.0, 1.71, 10.07, 0.29, 0.0], [172.35, 5.52, 1.01, 10.2, 1.12, 0.0], [205.35, 6.0, 0.66, 11.38, 2.35, 0.0]], "hardest_pull_eV_per_Å": 5.42, "at_a_rise_of_Å": 1.26, "as_GaO(OH)_comes_clear": {"angle_from_the_normal_deg": 55, "kinetic_energy_of_its_sideways_motion_eV": 1.95, "kinetic_energy_of_its_rotation_and_vibration_eV": 0.66, "kinetic_energy_of_the_slab_eV": 1.97, "largest_move_of_an_atom_of_the_slab_Å": 2.11}}, "tests_of_the_method": {"The frozen removal energy in r²SCAN on a shifted 2×2 mesh": {"eV": 8.81, "difference_eV": 0.03, "difference_%": 0.3}}, "structure": {"about": "In Å, with atoms counted from 0.", "cell": [[10.829, 0.0, 0.0], [0.318, 10.751, 0.0], [0.0, 0.0, 25.9]], "symbols": ["O", "O", "Zn", "Zn", "O", "In", "In", "O", "O", "O", "Zn", "O", "O", "In", "Ga", "Ga", "O", "O", "O", "O", "O", "Zn", "O", "In", "In", "O", "O", "O", "O", "In", "O", "In", "Zn", "O", "Ga", "Zn", "In", "O", "Zn", "O", "O", "H", "H", "O", "H", "H", "O", "H", "H", "In", "O", "O", "O", "O", "Ga", "O", "O", "Zn", "O", "O", "Ga", "O", "O", "O", "Ga", "Ga", "In", "Zn", "Zn", "In", "In", "Ga", "O", "O", "O", "Ga", "O", "O", "Zn", "Zn", "O", "O", "O", "O", "Ga", "Ga", "Ga", "O", "O", "O", "H", "O", "H", "O", "H", "O", "O", "O", "H", "H", "H", "O", "O", "H", "H"], "positions": [[8.868, 9.608, 3.05], [4.489, 2.702, 5.114], [3.717, 7.121, 3.902], [6.086, 3.032, 4.03], [6.423, 4.947, 3.963], [3.377, 4.463, 5.578], [2.622, 1.39, 5.402], [1.716, 3.176, 5.243], [3.888, 10.652, 4.162], [0.259, 7.92, 5.051], [0.766, 6.134, 4.088], [2.601, 5.678, 4.016], [10.501, 5.272, 5.447], [7.698, 0.346, 4.124], [4.83, 9.322, 5.173], [9.493, 8.29, 4.071], [5.386, 7.717, 4.442], [3.435, 8.628, 6.243], [8.09, 4.944, 6.619], [6.345, 10.305, 5.376], [8.415, 7.617, 5.45], [1.709, 9.127, 5.236], [9.246, 10.39, 5.787], [6.727, 6.307, 5.645], [10.23, 7.105, 6.838], [7.258, 2.042, 5.269], [2.184, 5.177, 7.183], [3.678, 0.929, 7.12], [9.913, 2.411, 6.734], [0.573, 3.853, 6.89], [4.987, 5.459, 6.582], [7.68, 9.351, 6.783], [4.381, 7.154, 7.381], [0.994, 0.127, 5.881], [10.218, 0.599, 6.681], [8.079, 2.971, 6.749], [5.629, 1.426, 6.6], [6.286, 7.765, 7.385], [2.419, 8.978, 7.968], [6.467, 2.804, 7.964], [10.09, 6.826, 2.95], [9.985, 6.903, 2.0], [9.552, 5.044, 5.396], [6.706, 1.677, 2.732], [6.159, 1.301, 2.038], [6.772, 5.285, 3.134], [2.513, 8.651, 3.381], [1.832, 8.44, 2.737], [3.297, 10.146, 3.561], [2.425, 5.419, 9.259], [0.553, 8.55, 7.806], [3.313, 7.399, 8.917], [10.417, 5.455, 8.233], [7.191, 5.736, 9.261], [10.279, 9.298, 9.115], [8.764, 8.286, 8.464], [6.599, 0.105, 8.017], [5.85, 4.64, 8.2], [2.86, 10.203, 9.408], [1.435, 2.176, 8.141], [2.867, 1.166, 8.752], [9.821, 0.312, 8.523], [3.538, 1.926, 10.292], [8.796, 3.019, 9.345], [8.824, 4.899, 8.959], [7.089, 7.561, 9.071], [7.331, 1.418, 9.422], [4.123, 8.656, 10.213], [9.445, 0.598, 12.021], [1.966, 2.465, 11.813], [10.669, 2.162, 9.433], [4.701, 3.299, 10.704], [8.26, 8.071, 11.881], [0.333, 1.186, 11.181], [10.267, 6.476, 12.799], [7.826, 3.718, 11.718], [7.907, 0.057, 10.924], [1.048, 3.897, 10.366], [10.247, 8.362, 12.334], [1.796, 10.187, 11.221], [6.45, 2.773, 10.915], [6.061, 8.579, 10.207], [9.217, 5.021, 10.933], [11.01, 9.125, 10.753], [8.455, 6.3, 12.262], [7.086, 9.451, 11.515], [0.239, 5.175, 11.623], [7.224, 5.091, 12.754], [9.815, -0.738, 13.386], [3.761, 3.611, 12.331], [3.694, 4.536, 12.601], [1.757, 6.204, 11.124], [2.026, 7.105, 11.421], [8.922, 2.467, 12.556], [9.743, 2.909, 12.854], [13.794, 8.586, 11.769], [0.592, 3.797, 12.971], [2.394, 0.601, 12.709], [3.344, 0.401, 12.735], [14.291, 8.76, 12.581], [0.716, 4.147, 13.863], [4.37, 4.637, 9.517], [5.787, 10.017, 12.669], [6.107, 10.72, 13.249], [-0.306, -0.507, 13.999]], "held_atoms": [0, 1, 2, 3, 4, 5, 6, 7, 8, 9, 10, 11, 12, 13, 14, 15, 16, 17, 18, 19, 20, 21, 22, 23, 24, 25, 26, 27, 28, 29, 30, 31, 32, 33, 34, 35, 36, 37, 38, 39, 40, 41, 42, 43, 44, 45, 46, 47, 48], "kicked_atoms": [85, 102, 103], "direction_of_the_kick": [0, 0, 1], "moves_of_over_0.2_Å_by_the_end_of_the_trial_at_16.61_eV": {"In 49": [-0.15, 0.15, -0.06], "O 50": [-0.06, -0.19, 0.21], "Ga 54": [-0.11, 0.05, 0.19], "O 55": [-0.12, 0.13, 0.13], "O 58": [-0.2, 0.17, -0.08], "O 59": [-0.09, 0.17, 0.1], "O 61": [0.64, -0.17, -0.05], "Ga 64": [-0.11, 0.09, -0.24], "In 66": [-0.16, 0.14, 0.06], "Zn 67": [0.06, -0.36, 0.13], "Zn 68": [-0.4, 0.61, 0.08], "In 70": [-0.27, -0.24, -0.01], "Ga 71": [-0.13, 0.14, 0.07], "O 72": [0.19, -1.53, 5.89], "O 74": [-1.05, 1.32, 1.26], "Ga 75": [-0.07, 0.41, -0.12], "O 76": [0.49, 0.31, -0.5], "Zn 78": [-0.39, 0.69, 0.3], "O 80": [-0.09, 0.38, 0.13], "O 81": [0.12, -0.21, 0.34], "O 82": [-0.12, 0.35, 0.16], "O 83": [-0.24, -0.16, 0.18], "Ga 84": [-0.04, -0.02, 1.6], "Ga 85": [2.78, -1.93, 6.55], "Ga 86": [-0.2, -0.04, -0.36], "O 87": [0.1, -0.01, 0.53], "O 88": [0.21, 0.64, -0.08], "O 89": [-0.11, 0.16, 0.1], "H 90": [-0.18, 0.19, -0.03], "O 91": [-0.65, 0.38, -0.28], "H 92": [-1.16, 0.45, -0.53], "O 93": [-0.25, 0.46, 0.2], "H 94": [-0.26, 0.46, 0.23], "O 95": [0.03, 0.21, -0.1], "O 96": [-0.17, 0.41, -0.04], "O 97": [-0.01, 0.24, 0.05], "H 98": [0.0, 0.33, 0.1], "H 99": [-0.1, 0.28, -0.05], "H 100": [0.15, 0.58, -0.24], "O 101": [-0.12, 0.21, 0.13], "O 102": [5.58, -1.62, 5.72], "H 103": [6.1, -2.76, 4.94], "H 104": [0.42, 0.7, -0.64]}}, "run_times": ["r²SCAN relaxation in VASP (105 atoms): 1,172 s on 32 vCPUs (AMD EPYC).", "single point in VASP (r²SCAN), 6 runs (101 to 105 atoms): 103 to 719 s each on 32 vCPUs (AMD EPYC, Intel Xeon).", "single points of a free atom or molecule in VASP, in several spin states (r²SCAN), 3 runs (3 to 4 atoms): 57 to 75 s each on 16 vCPUs (AMD EPYC).", "a leg of a r²SCAN trajectory in VASP, 12 runs (105 atoms): 224 to 4,593 s each on 32 vCPUs (AMD EPYC, Intel Xeon).", "single points in VASP (r²SCAN, r²SCAN+rVV10, PBEsol, RPBE), 2 runs (102 to 105 atoms): 203 to 776 s each on 32 vCPUs (AMD EPYC, Intel Xeon).", "single points of a free atom or molecule in VASP, in several spin states (r²SCAN, r²SCAN+rVV10, PBEsol, RPBE) (3 atoms): 159 s on 16 vCPUs (AMD EPYC).", "r²SCAN single point in VASP, with Bader's charges by critic2 (105 atoms): 168 s on 32 vCPUs (AMD EPYC).", "single points in VASP (r²SCAN, HSE06), 2 runs (102 to 105 atoms): 956 to 2,152 s each on 32 vCPUs (AMD EPYC, Intel Xeon).", "single points of a free atom or molecule in VASP, in several spin states (r²SCAN, HSE06) (3 atoms): 77 s on 16 vCPUs (AMD EPYC)."]}